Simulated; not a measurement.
{"formula": "SrLaAgZn", "space_group": "P4mm", "property": "Bader charges", "method": {"name": "r²SCAN, with Bader's analysis of the density", "program": "our DFT code", "known_error": "In our tests on over 100 crystals, our DFT code's and VASP's mean charges of an element differed by 0.01 e in the median, and by about 0.3 e at most, in perchlorates, where our DFT code's match a calculation with all the electrons."}, "notes": ["A Bader charge is not an oxidation state: in a salt it's usually smaller, and in an alloy it also counts how the atoms share the space.", "Our own script averages the atoms' charges, and gives any maximum of the density on a bond between two like atoms of a non-metal or metalloid to those atoms.", "Electrons between the atoms, as in an electride, count as an atom's unless the density has a maximum there."], "values": {"mean_charges_e": {"Sr": 1.26, "La": 1.23, "Ag": -1.29, "Zn": -1.21}, "mean_basin_volumes_Å3": {"Sr": 22.1, "La": 25.3, "Ag": 34.4, "Zn": 31.8}}, "structure": {"cell": {"a": 3.843, "c": 7.688}, "sites": [["Sr", "1a", 0, 0, 0], ["La", "1a", 0, 0, 0.4911], ["Ag", "1b", 0.5, 0.5, 0.7233], ["Zn", "1b", 0.5, 0.5, 0.273]], "relaxed_in": "r²SCAN", "starting_structure": "a calculated one from the Alexandria database"}, "ground_state": {"method": "r²SCAN", "program": "our DFT code", "energy_above_hull_meV_per_atom": 51, "magnetic_order": "none"}, "run_times": {"this_property": ["Our DFT code, r²SCAN single point with Bader charges (4 atoms, 1,728 k-points): 29 s on 4 vCPUs (AMD EPYC)."]}}